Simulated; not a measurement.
{"step": "CoO(EtCp)* → CoO* + (EtCp)*", "abbreviations": {"EtCp": "ethylcyclopentadienyl, C7H9"}, "face": "Co(0001)", "about": "Part of a network of reactions for the thermal atomic layer deposition of Co on itself. The slab was cut from the crystal at rev-vdW-DF2's lattice (a = 2.478, c = 4.003 Å), and is 6.0 Å thick, with its lowest 50% of atoms held. It's a magnet in rev-vdW-DF2, with up to 1.7 μB on an atom, and the learned potentials that proposed its structures take no spin. In rev-vdW-DF2's tests of this slab with Cl, CO and an adatom, a finer k-mesh than the energies' moved an energy of adsorption by up to 0.02 eV (1.2%), a wider cell (where the site was the same) by 0.01 eV (0.7%), and more held layers by 0.02 eV (0.9%), where the percentages are of those energies' mean size. r²SCAN+rVV10 makes the clean slab a stronger magnet than rev-vdW-DF2 does (1.80 μB an atom against 1.67), and can stand apart on it: counted from CH₄ and H₂, it puts a C atom 0.67 eV higher, against at most 0.13 on the pure metals without spin.", "method": "Plane-wave PAW DFT in our DFT code. rev-vdW-DF2 made the structures and vibrations, from starts that learned potentials proposed, and r²SCAN+rVV10, optB88-vdW and RPBE are single points on those structures. optB88-vdW is close kin to rev-vdW-DF2, so their agreement shows little, and RPBE has no dispersion, so it binds large fragments too weakly. A star marks what is adsorbed. Each fragment is alone in its cell on a clean face, where a film that grows is crowded and rough. Energies are electronic, with no zero-point energy unless they say so. The slab is Co64, with its lowest 32 atoms held, in a cell of 0.85 nm² by 25 Å, with a dipole correction. Its k-mesh is 2×2 shifted for structures and 3×3 shifted for energies, which are extrapolated from a Gaussian smearing of 0.2 eV. Each energy had a search for lower electronic states. rev-vdW-DF2's also tested for a magnet, and the other methods have spin only where it found one. Wavenumbers are with the slab held still, so by the reduced mass the stretch of a bond to one of its atoms is too low, by up to about half where that atom is much the lighter. Reactants and products are each at their lowest found, and apart, from runs that aren't among those timed here. Atoms count as bonded within 1.22 times the sum of their covalent radii plus 0.1 Å, and hollows of different stacking aren't told apart.", "search": "The learned potential PET-MAD began 32 scans, and refined the lowest, which it also tried at 24 other places. Another learned potential climbed from 32 copies of the lowest tops. A second search began from a low pose of CoO(EtCp)* that DFT had relaxed. DFT tried 5 of the lowest paths, and a lower one may exist. Moves between sites and conformers are taken to be faster than the step. One calculator jumped between all these structures, which is the likely cause of any warning on its trajectory's energy.", "known_errors": ["Against 15 barriers of small molecules on Ru, Rh, Ir and NiAl, derived from measurements (three are those of functionals that match molecular beams, one of them RPBE), the mean absolute error was 0.41 eV (46% of the mean size) in rev-vdW-DF2, 0.50 (55%) in r²SCAN+rVV10, 0.35 (39%) in optB88-vdW and 0.16 (18%) in RPBE. On average rev-vdW-DF2 put the 7 from the gas 0.56 eV (77%) too low, the 5 splittings on the surface 0.29 eV (31%) too low and the 3 recombinations 0.28 eV (22%) too high. In rev-vdW-DF2, 29 differences between them of over 0.2 eV (0.87 on average) were 58% off, and 86% had the right sign. So rev-vdW-DF2 missed our pass mark (0.2 eV and 25%, with differences under 50% off and 85% right in sign). RPBE met it. Trends between faces are barely tested. No measured case had a halogen, a precursor or a large ligand, or was on Mo or a silicide.", "In all 26 whole reactions that were checked against tabulated enthalpies (of metal halides, carbonyls and RuO₄), all four methods put the way from the gaseous precursor to the film too far uphill, by a mean 1.6 to 1.9 eV a molecule (47% to 57% of the mean size). Their spread doesn't show this error, and how it's shared among the steps is unknown.", "A random 162 steps were searched again on PET-MAD alone, about three times as hard and from another seed. In rev-vdW-DF2 its top was over 0.1 eV lower (about 14% of a typical barrier) in 24, and that much higher in 11. Only 10 of the lower ones were converged saddles that lead to the products, and those were at most 0.5 eV lower.", "As a test of the program alone, VASP made r²SCAN+rVV10 single points on the same structures for 1099 steps of smaller fragments without spin. Its barriers differed from our DFT code's by a mean 0.004 eV (0.6% of their mean size), and by at most 0.03."], "outcome": "The top is a saddle that was converged on DFT's forces, with a negative curvature along its mode. DFT relaxations from its two sides gave the structures before and after it. Those could stop at 0.05 eV/Å, so either may be a shelf and no true minimum.", "top_above_the_reactants_eV": {"rev-vdW-DF2": 0.89, "r²SCAN+rVV10": 0.93, "optB88-vdW": 1.03, "RPBE": 1.68, "range": "0.79 eV, 70% of their mean size (0.14 eV without RPBE)"}, "reaction_energy_eV": {"rev-vdW-DF2": 0.55, "r²SCAN+rVV10": 0.33, "optB88-vdW": 0.68, "RPBE": 1.07, "range": "0.74 eV, 113% of their mean size (0.35 eV without RPBE)", "signs": "agree"}, "rates": {"about": "By transition-state theory, at kT/h over the highest in free energy of the top and the two sides, with no tunnelling, diffusion or count of equivalent paths. Where two fragments meet, a constant is per site, and is to be multiplied by both coverages. The adsorbate's atoms vibrate harmonically on a rigid slab, with imaginary modes and those under 50 cm⁻¹ raised to that, which understates the entropy of what is loosely bound.", "°C": [200, 300, 400], "forward": {"rev-vdW-DF2_zero_point_change_to_the_top_eV": -0.13, "rev-vdW-DF2_prefactor_over_the_top_at_300_°C_per_s": "1.4e+12", "log10_rate_constant_per_s": {"rev-vdW-DF2": [4.0, 5.5, 6.5], "r²SCAN+rVV10": [3.6, 5.1, 6.2], "optB88-vdW": [2.5, 4.2, 5.5], "RPBE": [-4.4, -1.5, 0.6], "range": [8.4, 7.0, 5.9], "range_without_RPBE": [1.5, 1.3, 1.0]}}, "backward": {"rev-vdW-DF2_zero_point_change_to_the_top_eV": -0.02, "rev-vdW-DF2_prefactor_over_the_top_at_300_°C_per_s": "7.3e+11", "log10_rate_constant_per_s": {"rev-vdW-DF2": [8.4, 9.0, 9.4], "r²SCAN+rVV10": [5.7, 6.8, 7.5], "optB88-vdW": [8.3, 8.9, 9.3], "RPBE": [5.6, 6.7, 7.4], "range": [2.8, 2.3, 2.0], "range_without_RPBE": [2.7, 2.2, 1.9]}}}, "in_rev-vdW-DF2": {"apart": {"CoO(EtCp)*": "Co to 3 Co; O to 3 Co", "CoO*": "Co to 3 Co; O to 3 Co", "(EtCp)*": "C to 1 Co (×4); C to 2 Co"}, "along_the_path": {"before": {"eV_against_the_top_on_the_structures_mesh": -0.23, "parting_Co1–C9_Å": 2.07, "bonded": "Co to 3 Co; C to 1 Co (×4); C to 2 Co; O to 3 Co"}, "top": {"eV_against_the_top_on_the_structures_mesh": 0.0, "parting_Co1–C9_Å": 2.81, "bonded": "Co to 3 Co; C to 1 Co (×4); C to 2 Co; O to 2 Co"}, "after": {"eV_against_the_top_on_the_structures_mesh": -0.05, "parting_Co1–C9_Å": 3.21, "bonded": "Co to 4 Co; C to 1 Co (×4); C to 2 Co; O to 3 Co"}}, "at_the_top": {"bonds_to_the_slab_Å": {"Co1–Co(s)": [2.17, 2.39, 2.39], "C9–Co(s)": [2.05], "C10–Co(s)": [2.07], "C12–Co(s)": [2.15], "C14–Co(s)": [2.0], "C16–Co(s)": [2.23, 2.31], "O18–Co(s)": [1.88, 1.97]}, "own_bonds_Å": {"C2–C6": 1.52, "C6–C9": 1.52, "C9–C10": 1.49, "C10–C12": 1.44, "C12–C14": 1.47, "C9–C16": 1.48, "C14–C16": 1.46, "Co1–O18": 1.82}, "bader_charge_e": -1.08, "bader_charges_e": {"Co1": 0.45, "C2": 0.02, "C6": 0.03, "C9": -0.14, "C10": -0.14, "C12": -0.17, "C14": -0.14, "C16": -0.19, "O18": -0.97}, "work_function_eV": {"clean": 5.21, "with_it": 3.78}, "d_band_centre_of_the_bonded_atoms_when_clean_eV": -1.39, "moment_of_the_cell_μB": {"clean": 106.89, "with_it": 106.89}, "largest_move_of_a_slab_atom_Å": 0.18, "wavenumbers_cm-1": "57 72 86 97 114 138 169 200 210 248 266 294 308 344 398 421 502 540 582 658 733 745 762 766 798 861 879 934 944 970 1014 1027 1043 1085 1150 1184 1215 1258 1276 1299 1324 1360 1430 1436 1490 2543 2862 2911 2985 3012 3025 3050 3064 3075", "structure_Å": "Co1 0.00 0.00 1.71; C2 -2.71 -0.06 3.42; H3 -3.71 0.35 3.61; H4 -2.76 -0.67 2.51; H5 -2.45 -0.72 4.26; C6 -1.69 1.06 3.30; H7 -0.63 0.65 3.34; H8 -1.69 1.66 4.24; C9 -1.86 2.06 2.16; C10 -0.91 3.20 2.09; H11 0.08 3.13 2.54; C12 -1.65 4.43 2.00; H13 -1.28 5.38 2.39; C14 -3.09 4.10 1.98; H15 -3.84 4.75 2.44; C16 -3.20 2.65 1.95; H17 -4.10 2.15 2.32; O18 1.04 -1.48 1.54; Co(s) -1.04 -0.54 -0.12; Co(s) 1.66 -0.50 0.07; Co(s) 0.37 1.64 0.01; Co(s) -2.14 1.62 0.18; Co(s) -0.84 3.81 0.12; Co(s) -3.42 3.79 0.04; Co(s) 0.29 -2.61 0.10"}}, "doubts": ["Some of these results are doubtful; see the notes after them."], "notes_on_the_results": {"doubts": ["On a rigid slab the saddle has no imaginary mode, so its lowest one is left out of the rates.", "The top changes the cell's moment by +0.0 μB in rev-vdW-DF2, but by +2.1 in r²SCAN+rVV10, so their magnetic states may differ."]}, "run_times": ["a search for a fragment's poses with the learned potential PET-MAD (82 atoms): 581 s on 16 vCPUs (AMD EPYC).", "a search for a step's saddles with the learned potential PET-MAD, 2 runs (82 atoms): 1,849 to 5,877 s each on 16 vCPUs (AMD EPYC, Intel Xeon).", "rev-vdW-DF2 search for a saddle and its ends in our DFT code, with the learned potential PET-MAD choosing the steps, 3 runs (82 atoms): 968 to 3,674 s each on 16 vCPUs (AMD EPYC, Intel Xeon).", "rev-vdW-DF2 relaxation of a slab in our DFT code (64 atoms): 82 s on 16 vCPUs (Intel Xeon).", "rev-vdW-DF2 single point on a slab in our DFT code, with a search for lower electronic states, 3 runs (64 to 82 atoms): 125 to 530 s each on 16 vCPUs (AMD EPYC, Intel Xeon).", "r²SCAN+rVV10 single point on a slab in our DFT code, with a search for lower electronic states, 2 runs (64 to 82 atoms): 301 to 473 s each on 16 vCPUs (AMD EPYC).", "optB88-vdW single point on a slab in our DFT code, with a search for lower electronic states, 2 runs (64 to 82 atoms): 136 to 744 s each on 16 vCPUs (AMD EPYC, Intel Xeon).", "RPBE single point on a slab in our DFT code, with a search for lower electronic states, 2 runs (64 to 82 atoms): 103 to 137 s each on 16 vCPUs (AMD EPYC).", "searches for saddles and their ends with a learned potential, and not DFT (82 atoms): 17 s on one shared H100.", "rev-vdW-DF2 force constants of an adsorbate by finite differences in our DFT code, 3 runs (82 atoms): 861 to 2,607 s each on 16 vCPUs (AMD EPYC, Intel Xeon)."]}